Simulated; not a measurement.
{"fragment": "CH2CCH", "formula": "C3H3", "face": "θ-CuAl₂(101)", "about": "Part of a network of reactions for the thermal atomic layer deposition of CuAl2 on itself. The slab was cut from the crystal at rev-vdW-DF2's lattice (a = 6.044, c = 4.870 Å), and is 6.3 Å thick, with its lowest 42% of atoms held and Al and Cu outermost. In rev-vdW-DF2 its surface energy is 20% above that of the lowest face that was tried, (001), at chemical potentials midway between those of the film's equilibria with its two neighbouring solids. In rev-vdW-DF2's tests of this slab with Cl, CO and an adatom, a finer k-mesh than the energies' moved an energy of adsorption by up to 0.03 eV (2.5%), a wider cell (where the site was the same) by 0.01 eV (1.1%), and more held layers by 0.11 eV (10.4%), where the percentages are of those energies' mean size. By rev-vdW-DF2's static energies this ending would take up more Al even at the film's Al-poor limit, so a lone fragment here binds to a face that would probably be partly covered. The film is taken to be this form of the crystal, though it may grow in another, or be amorphous.", "method": "Plane-wave PAW DFT. rev-vdW-DF2 made the structures and vibrations, from starts that learned potentials proposed, and r²SCAN+rVV10, optB88-vdW and RPBE are single points on those structures. optB88-vdW is close kin to rev-vdW-DF2, so their agreement shows little, and RPBE has no dispersion, so it binds large fragments too weakly. A star marks what is adsorbed. Each fragment is alone in its cell on a clean face, where a film that grows is crowded and rough. Energies are electronic, with no zero-point energy unless they say so. The slab is Al48Cu24, with its lowest 30 atoms held, in a cell of 1.41 nm² by 22.5 Å, with a dipole correction. Its k-mesh is 2×2 shifted for structures and 3×3 shifted for energies, which are extrapolated from a Gaussian smearing of 0.2 eV. Each energy had a search for lower electronic states. rev-vdW-DF2's also tested for a magnet, and the other methods have spin only where it found one. Free molecules and solids were relaxed in rev-vdW-DF2 too, in cells and meshes of their own, and each method has one cutoff for them and the slab. Atoms count as bonded within 1.22 times the sum of their covalent radii plus 0.1 Å, and hollows of different stacking aren't told apart. Wavenumbers are with the slab held still, so by the reduced mass the stretch of a bond to one of its atoms is too low, by up to about half where that atom is much the lighter.", "search": "The learned potential PET-MAD relaxed 112 starts, which were made by docking it at random sites. It then tried 64 changes to the lowest. Another learned potential relaxed 144 more starts. DFT relaxed 2 of the proposed structures.", "known_errors": ["Against 9 binding energies of H, O and small molecules on Ru, Rh and Ir, derived from measurements, the mean absolute error was 0.33 eV (29% of the mean size) in rev-vdW-DF2, 0.49 (43%) in r²SCAN+rVV10, 0.33 (29%) in optB88-vdW and 0.29 (25%) in RPBE. In rev-vdW-DF2, all of them were too strong. RPBE's error is mostly that of NH₃ and two alkanes, which it binds too weakly or not at all. In rev-vdW-DF2, 7 differences between them of over 0.2 eV (0.61 on average) were 25% off, and 100% had the right sign. So rev-vdW-DF2 missed our pass mark (0.2 eV and 25%, with differences under 50% off and 85% right in sign). Trends between faces are barely tested. No measured case had a halogen, a precursor or a large ligand, or was on Mo or a compound.", "A random 75 early fragments were searched again, about three times as hard and from another seed. In rev-vdW-DF2 that found a state over 0.1 eV lower (3% of a mean formation energy) in 6 of them, by at most 0.8 eV. The larger ones among them had had about 50 to 65 starts on PET-MAD, where later ones have 112."], "formation_energy_eV": {"reaction": "3 CH4(g) → CH2CCH* + 4.5 H2(g)", "rev-vdW-DF2": 3.56, "r²SCAN+rVV10": 3.82, "optB88-vdW": 3.49, "RPBE": 4.49, "range": "1.00 eV, 26% of their mean size (0.33 eV without RPBE)", "signs": "agree"}, "in_rev-vdW-DF2": {"bonded": "C to 1 Al and 1 Cu (×2); C to 1 Al", "bonds_to_the_slab_Å": {"C1–Al(s)": [2.01], "C1–Cu(s)": [2.13], "C3–Al(s)": [2.02], "C3–Cu(s)": [2.13], "C4–Al(s)": [2.08]}, "own_bonds_Å": {"C1–H2": 1.1, "C1–C3": 1.4, "C3–C4": 1.49, "C4–H5": 1.1, "C4–H6": 1.1}, "bader_charge_e": -2.02, "bader_charges_e": {"C1": -0.79, "H2": 0.02, "C3": -0.69, "C4": -0.58, "H5": 0.01, "H6": 0.01}, "work_function_eV": {"clean": 4.6, "with_it": 4.5}, "d_band_centre_of_the_bonded_atoms_when_clean_eV": -3.3, "largest_move_of_a_slab_atom_Å": 0.34, "poses_and_their_eV_above_it_on_the_structures_mesh": [["C to 1 Al and 1 Cu (×2); C to 1 Al", 0.0], ["C to 1 Al and 1 Cu (×2); C to 1 Al", 0.13]], "structure_Å": "C1 0.00 0.00 1.30; H2 -0.50 -0.42 2.19; C3 1.30 -0.42 0.99; C4 1.98 -1.60 1.59; H5 3.07 -1.48 1.74; H6 1.51 -2.01 2.50; Cu(s) -0.06 -1.20 -0.45; Al(s) -0.98 1.24 0.06; Al(s) 2.21 0.52 -0.54; Al(s) 1.84 -2.93 0.00"}, "run_times": ["a search for a fragment's poses with the learned potential PET-MAD (78 atoms): 371 s on 16 vCPUs (Intel Xeon).", "relaxations with a learned potential, and not DFT (78 atoms): 22 s on one shared H100.", "rev-vdW-DF2 relaxation of a slab, 3 runs (72 to 78 atoms): 53 to 60 s each on 16 vCPUs (AMD EPYC, Intel Xeon).", "rev-vdW-DF2 single point on a slab, with a search for lower electronic states, 3 runs (72 to 78 atoms): 18 to 475 s each on 16 vCPUs (AMD EPYC, Intel Xeon).", "r²SCAN+rVV10 single point on a slab, with a search for lower electronic states, 2 runs (72 to 78 atoms): 152 to 314 s each on 16 vCPUs (AMD EPYC, Intel Xeon).", "optB88-vdW single point on a slab, with a search for lower electronic states, 2 runs (72 to 78 atoms): 28 to 43 s each on 16 vCPUs (AMD EPYC).", "RPBE single point on a slab, with a search for lower electronic states, 2 runs (72 to 78 atoms): 21 to 78 s each on 16 vCPUs (AMD EPYC, Intel Xeon).", "rev-vdW-DF2 force constants of an adsorbate by finite differences in the DFT code (78 atoms): 1,213 s on 16 vCPUs (Intel Xeon)."]}